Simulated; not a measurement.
{"formula": "TaCoRuAl", "space_group": "F-43m", "property": "magnetocrystalline anisotropy and orbital moments", "method": {"name": "r²SCAN with spin–orbit coupling, in the projected form, by second variation, summed by tetrahedra", "program": "dft", "known_error": "On 20 ferromagnetic metals in our tests, given their measured structures and orders, it had the measured easy direction for 16 and the anisotropy constant within a factor of two for 10, but another order can reverse its sign. r²SCAN has no unique form for spins that can tilt. On 60 random magnets with small cells, in the DFT code but with smearing, older PAW data and coarser k-meshes, the spin–orbit part in its multicollinear form, which we trust less, differed from the projected form's by a median of 21%, and had the other sign for 6. In the projected form, second variation came within 10% of self-consistent runs for 56 of the 58 of those that had both."}, "notes": ["With so heavy an element, second variation can be a third off a self-consistent result.", "The anisotropy is for 0 K, and includes the dipolar energy. We haven't tested the orbital moments against measurements.", "The remaining notes are on the crystal's structure and ground state.", "r²SCAN puts the magnetic metals Cr, Fe and Co too low in energy beside many of their compounds, so one that has been made can seem unstable, most of all where that element is among its competing phases.", "r²SCAN can give a metal moments that are too large, or that the real one lacks, and can choose the wrong order."], "structure": {"cell": {"a": 6.06}, "sites": [["Ta", "4a", 0, 0, 0], ["Co", "4c", 0.25, 0.25, 0.25], ["Ru", "4d", 0.75, 0.75, 0.75], ["Al", "4b", 0.5, 0.5, 0.5]], "relaxed_in": "r²SCAN", "starting_structure": "a calculated one from the Open Quantum Materials Database"}, "values": {"anisotropy_constant_MJ_per_m3": -1.08, "anisotropy_energy_meV_per_magnetic_atom": -0.38, "easy_plane_at_right_angles_to": "c", "direction_is_clear_of_the_k_point_error": true, "orbital_moments_μB": {"spins along c": {"Co": 0.06, "Ru": 0.005}, "spins along a": {"Co": 0.056, "Ru": 0.003}}}, "ground_state": {"method": "r²SCAN", "program": "dft", "energy_above_hull_meV_per_atom": 73, "magnetic_order": "antiferromagnetic"}, "notes_on_the_results": {"notes": ["In the calculated order, spins are opposed in 2/3 of the Co–Co pairs at 4.28 Å and in none at 6.06 Å. The real crystal's pattern can be another.", "Spin–orbit coupling is added to the collinear state by second variation. In r²SCAN the spin moments within atomic spheres are Co ±1.36, Ru ±0.13 μB.", "The spins lie in the plane at right angles to c. Along c they cost 0.376 meV per magnetic atom more, so K = −1.08 MJ/m³, to within about 0.08 from the k-points and how they are summed. The order has less symmetry than the crystal, and this is for the domain whose spins are reversed by the shortest step along [011] and kept by that along [110].", "In meV per magnetic atom, the energy along a less that along c is made of −0.370 from spin–orbit coupling in second variation with smearing, +0.002 from removing the smearing and −0.007 from the dipolar fields between the atoms (without a sample's shape). Half the change in each element's spin–orbit energy is Ta −0.103, Co −0.016, Ru −0.205, Al +0.003. That splits what two elements cause together equally between them, and would add up to the first part if second order were exact.", "Orbital moments are means over a site's atoms, projected on orthogonalised (Löwdin) atomic orbitals, in second variation, and positive where parallel to the atom's spin.", "The dipolar part is summed over the spin density of the run without spin–orbit coupling. It leaves out each atom's field on itself, taking an atom to be all the points that lie nearest to it.", "In its projected form, r²SCAN sees the spin density only along the direction that is being tested, so a tilt of the spins away from that direction has no exchange field.", "The finest k-mesh has 11,664 points. The directions' energies are summed on it by tetrahedra, which have no smearing but converge more slowly with the k-mesh. The density, the spin and orbital moments and the elements' shares have a Gaussian smearing of 0.1 eV. The PAW data and the cutoff, of 561 eV, are the defaults of the DFT code."]}, "run_times": {"this_property": ["r²SCAN single point (8 atoms, 432 k-points, spin-polarised): 44 s on 4 vCPUs (Intel Xeon).", "NumPy and SciPy, dipolar sum over the spin density: 5 s on 4 vCPUs (Intel Xeon).", "r²SCAN single point with force-theorem magnetic anisotropy, continued from the converged state, 2 runs (8 atoms, 432 k-points, spin-polarised): 5.5 min (3,456-point k-mesh for the non-self-consistent bands) and 13 min (11,664-point k-mesh for the non-self-consistent bands) on 4 vCPUs (Intel Xeon).", "Together these used 76 vCPU-minutes."]}}